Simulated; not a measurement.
{"title": "Diffusion of Ni through CoSi₂, by Co vacancies", "series": ["Guests in CoSi₂, on the Co site", "Ni in silicides, on a metal's site"], "method": "Plane-wave PAW DFT in our DFT code, in a neutral periodic cell of the ideal crystal, of fixed size, at 0 K, with no zero-point energy or spin–orbit coupling. The learned potential PET-OMat-S 1.0 proposed starting structures, and gives none of the values. r²SCAN relaxed them with quicker settings: a 2×2×2 k-mesh, a smearing of 0.2 eV, coarser grids, larger cores for a host's late metals, and plane waves that fade out around 390 eV. r²SCAN's energies are single points at those structures, on a 5×5×5 mesh (interpolated from a coarser one) with that cutoff at 510 eV and a search for lower electronic and magnetic states, and are extrapolated from a smearing of 0.1 eV to none. PBEsol, RPBE and optB86b-vdW gave single points on the coarse mesh, with spin only where r²SCAN has moments and with those structures stretched to each one's own lattice, and take r²SCAN's correction for the mesh.", "search": "The potential found 32 forms and tried 133 paths between them. r²SCAN then made 21 relaxations, screened the saddles that could matter by single points, and made 11 climbing-image elastic bands, from bent starts. No saddle's vibrations were calculated. The search allows one vacancy, within 6.8 Å of the guest, and at most one host atom on a wrong site, so it leaves out clusters of vacancies. This is diffusion through the perfect lattice, while in a real film grain boundaries are often much faster.", "definitions": "The migration barrier is the highest saddle of the lowest path found on which the guest can travel without end, over the defect's lowest form. The pair has to travel as a whole, so the vacancy must also get round the guest, or leave it and come back. A binding energy is positive where the two attract. The activation energies are the highest saddle over the lone guest on its site, with and without the cost of making the vacancy, and hold at low temperature while few guests are paired. But where a vacancy costs less than the binding energy, most guests on these sites are paired in equilibrium, so the one with equilibrium vacancies counts from the pair, and equals the migration barrier. Clusters aren't allowed for. A guest that prefers another sort of site has to pay that difference too. A removed host atom goes to a reservoir at either of two limits. Each is where the host meets that pure element (hexagonal close-packed Co; diamond-cubic Si) or, if that comes first, where the other element's vacancies cost nothing. Each method has its own limits, which are named as in r²SCAN. These are outer bounds, which ignore antisites, the host's other compounds and any that the guest would form. A relaxation volume is by how much the defect would swell a free crystal, and directions are on the conventional cell's three axes.", "known_errors": "Against measurements, the main method's activation energies with equilibrium vacancies, taken at a pure element's chemical potential or midway between the two and not at these records' narrower limits, were 51% off on average (2.25 eV, and at worst 101% too high, for Mo in MoSi₂) for 10 cases in TiC, ZrC, NbC, NiAl, MoSi₂, TiSi₂, CoSi₂ and TiN, and 9 were too high. That misses our mark for the values. The other functionals erred alike. The cell's size and the search's limits explain a part. The rest, which wasn't tested, is probably that real samples are off stoichiometry, and diffuse by clusters of defects or along boundaries. So diffusion in a real film may be many decades faster. The barrier wasn't checked apart from the other terms. In tests, a final mesh 1.6 times as dense moved 9 barriers by 0.01 eV on average (0.4% of their size, and 0.03 eV at most), and 21 vacancies' formation energies by 0.03 eV on average (1.4% of their size, and 0.13 eV at most). Cells of twice the size moved 14 barriers by 0.09 eV on average (3.0% of their size, and 0.39 eV at most), and 12 vacancies' formation energies by 0.07 eV on average (2.3% of their size, and 0.29 eV at most). VASP in our DFT code's place moved 7 barriers by 0.01 eV on average (0.3% of their size, and 0.02 eV at most), and 4 vacancies' formation energies by 0.01 eV on average (0.3% of their size, and 0.02 eV at most). The search can miss a lower path or form. Of 53 routes that a test searched again, twice as hard and with other potentials, 4 ended with a saddle or a resting form over 0.1 eV lower, and 2 with one that much higher, by up to 23% of the barrier. Binding energies are less sure in proportion. The denser mesh moved 7 of them by 0.03 eV on average (9% of their size, and 0.06 eV at most), and the larger cells moved 10 by 0.04 eV (10%, and 0.14 eV at most).", "doubts": ["Some of these results are doubtful; see the notes after them."], "host": {"name": "CoSi₂", "structure": "fluorite", "space_group": "Fm-3m (225)", "r²SCAN lattice constants, Å": [5.316, 5.316, 5.316], "r²SCAN bulk modulus, GPa": 197, "supercell": "192 sites, at least 15.04 Å from their images", "formation energy, eV per atom": {"r²SCAN": -0.41, "PBEsol": -0.58, "RPBE": -0.41, "optB86b-vdW": -0.45}, "r²SCAN mean Bader charges, e": {"Co": -1.16, "Si": 0.58}, "r²SCAN chemical potentials, in eV from the pure elements'": {"Co-rich": {"Co": 0.0, "Si": -0.62}, "Si-rich": {"Co": -1.23, "Si": 0.0}}}, "values": {"migration barrier, eV": {"r²SCAN": 2.66, "PBEsol": 2.63, "RPBE": 2.4, "optB86b-vdW": 2.5}, "vacancy's formation energy, eV": {"against pure Co": {"r²SCAN": 2.06, "PBEsol": 2.29, "RPBE": 2.05, "optB86b-vdW": 2.11}, "Co-rich": {"r²SCAN": 2.06, "PBEsol": 2.29, "RPBE": 2.05, "optB86b-vdW": 2.11}, "Si-rich": {"r²SCAN": 0.83, "PBEsol": 0.55, "RPBE": 0.81, "optB86b-vdW": 0.77}}, "activation energy with equilibrium vacancies, eV": {"Co-rich": {"r²SCAN": 4.74, "PBEsol": 4.93, "RPBE": 4.46, "optB86b-vdW": 4.61}, "Si-rich": {"r²SCAN": 3.51, "PBEsol": 3.2, "RPBE": 3.22, "optB86b-vdW": 3.27}}, "binding energy of the lowest pair, eV": {"r²SCAN": -0.01, "PBEsol": -0.01, "RPBE": -0.01, "optB86b-vdW": -0.01}, "activation energy at a fixed concentration of vacancies, eV": {"r²SCAN": 2.67, "PBEsol": 2.64, "RPBE": 2.41, "optB86b-vdW": 2.51}, "r²SCAN binding energy of a pair 6.51 Å apart, eV": -0.01, "the path's highest hop that moves the guest": {"in which": "the guest moves 2.6 Å", "its top over the lowest pair, eV": {"r²SCAN": 2.44, "PBEsol": 2.41, "RPBE": 2.17, "optB86b-vdW": 2.27}}, "directions": "That barrier is for travel in all three dimensions.", "agreement": "r²SCAN, PBEsol, RPBE and optB86b-vdW put the migration barrier from 2.40 to 2.66 eV, a spread of 10% of r²SCAN's value."}, "rates": {"about": "Each is log₁₀ of a rate in s⁻¹, as ν exp(−E/kT) with that functional's energy. ν is 5.7 THz, the frequency in a sine-shaped well of the limiting hop's r²SCAN height, length and mass. That leaves out the entropy and the number of equivalent hops, which can add two or more decades, and an error of 0.1 eV is 0.75 decades at 400 °C.", "one pair's passages over the highest saddle": {"100 °C": {"r²SCAN": -23.2, "PBEsol": -22.8, "RPBE": -19.6, "optB86b-vdW": -20.9}, "400 °C": {"r²SCAN": -7.2, "PBEsol": -6.9, "RPBE": -5.2, "optB86b-vdW": -5.9}, "800 °C": {"r²SCAN": 0.3, "PBEsol": 0.4, "RPBE": 1.5, "optB86b-vdW": 1.0}}}, "the lowest form, in r²SCAN": {"form": "The guest is on a site of Co, 0.0 Å from its centre. Empty site: Co (6.5 Å from the guest).", "guest's nearest atoms' distances, Å": {"Si": [2.32, 2.33, 2.33, 2.33, 2.33, 2.33, 2.33, 2.33]}, "guest's Bader charge, e": -1.14, "guest's Bader volume, Å³": 13.6, "guest's moment, μB": 0.0, "relaxation volume, Å³": -3.0, "atoms around the guest (x y z from it, Å)": "Si 1.34 1.34 1.33; Si -1.34 -1.34 1.34; Si 1.34 1.34 -1.35; Si 1.34 -1.34 -1.35; Si -1.34 1.34 -1.35; Si -1.34 -1.34 -1.35; Si 1.35 -1.33 1.35; Si -1.34 1.35 1.35"}, "the highest saddle, in r²SCAN": {"on a hop in which": "an atom of Co moves 2.56 Å", "that atom's nearest atoms' distances, Å": {"Si": [2.14, 2.14, 2.17, 2.17], "Co": [2.74, 2.76, 2.77]}, "guest's nearest atoms' distances, Å": {"Si": [2.29, 2.3, 2.33, 2.34, 2.34, 2.34, 2.36, 2.36]}, "guest's Bader charge, e": -1.07, "guest's Bader volume, Å³": 13.5, "guest's moment, μB": 0.0, "relaxation volume, Å³": 3.5, "atoms around the guest (x y z from it, Å)": "Si 1.33 1.31 1.31; Si -1.34 1.32 1.33; Si -1.35 -1.41 1.28; Si 1.37 -1.38 1.30; Si -1.34 1.32 -1.39; Si 1.35 1.31 -1.39; Si -1.33 -1.36 -1.38; Si 1.35 -1.35 -1.38"}, "path": {"about": "Energies here are r²SCAN's with the quicker settings, over form A, which is the lowest with the final ones. These hops can be repeated without end, and each round advances the guest by 1.88 Å along [1 -1 0] on average.", "forms": {"A": {"energy, eV": 0.0, "form": "The guest is on a site of Co, 0.0 Å from its centre. Empty site: Co (6.5 Å from the guest)."}, "B": {"energy, eV": 1.35, "form": "The guest is on a site of Co, 0.02 Å from its centre. Empty or shared sites: Co (3.7 Å from the guest), Co (6.5 Å from the guest). An atom of Co (5.9 Å from the guest) lies off the sites, 2.27 Å from an atom of Si."}, "C": {"energy, eV": 0.05, "form": "The guest is on a site of Co, 0.02 Å from its centre. Empty site: Co (3.7 Å from the guest)."}, "D": {"energy, eV": 1.69, "form": "The guest lies off the sites, 2.27 Å from the nearest. Empty sites: Co (2.6 Å from the guest), Co (2.6 Å from the guest)."}}, "hops": [{"from": "A", "to": "B", "in which": "an atom of Co moves 2.56 Å", "top, eV": 2.6}, {"from": "B", "to": "C", "in which": "an atom of Co moves 2.57 Å", "top, eV": 2.56}, {"from": "C", "to": "D", "in which": "the guest moves 2.6 Å", "top, eV": 2.39}, {"from": "D", "to": "C", "in which": "the guest moves 2.6 Å", "top, eV": 2.39}, {"from": "C", "to": "B", "in which": "an atom of Co moves 2.57 Å", "top, eV": 2.56}, {"from": "B", "to": "A", "in which": "an atom of Co moves 2.56 Å", "top, eV": 2.6}]}, "notes_on_the_results": {"doubts": ["A host atom's hop limits the path, and atoms can take wrong sites well under its top. Cycles with two host atoms on wrong sites weren't tried, so the barrier is an upper bound."]}, "run_times": ["r²SCAN relaxation of the perfect supercell, in our DFT code (192 atoms): 121 s on 16 vCPUs (AMD EPYC).", "r²SCAN single points at the full cutoff, on the fine mesh with a search for lower electronic states, and on the coarse mesh, in our DFT code, 9 runs (191 to 192 atoms): 898 to 1,919 s each on 32 vCPUs (AMD EPYC, Intel Xeon).", "single points in PBEsol, RPBE, optB86b-vdW, in our DFT code, 4 runs (191 to 192 atoms): 211 to 2,515 s each on 8 vCPUs (AMD EPYC, Intel Xeon).", "relaxations of a reference crystal or molecule in each functional, in our DFT code, 8 runs (1 to 8 atoms): 6 to 29 s each on 8 vCPUs (AMD EPYC).", "a search for forms and paths with the learned potential PET-OMat-S 1.0, which only proposes structures (191 atoms): 2,368 s on 8 vCPUs (AMD EPYC).", "a stretch of the search for the lowest path, which is many r²SCAN relaxations and elastic bands, in our DFT code, 4 runs (191 atoms): 114 to 3,367 s each on 16 vCPUs (AMD EPYC, Intel Xeon).", "a search for single sites' forms with the learned potential PET-OMat-S 1.0, which only proposes structures, 2 runs (191 to 192 atoms): 117 to 901 s each on 4 vCPUs (AMD EPYC).", "r²SCAN relaxations of one site, in our DFT code, 2 runs (191 to 192 atoms): 93 to 330 s each on 8 vCPUs (AMD EPYC)."]}